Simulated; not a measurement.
{"fragment": "Mo(NH3)I", "formula": "MoH3NI", "face": "β-Mo₂N(001)", "about": "Part of a network of reactions for the thermal atomic layer deposition of Mo2N on itself. The slab was cut from the crystal at rev-vdW-DF2's lattice (a = 4.244, c = 7.987 Å), and is 10.3 Å thick, with its lowest 67% of atoms held and Mo and N outermost. In rev-vdW-DF2 it had the lowest surface energy of 12 endings with the film's own formula, of 8 low-index faces that aren't polar, each in its smallest cell. In rev-vdW-DF2's tests of this slab with Cl, CO and an adatom, a finer k-mesh than the energies' moved an energy of adsorption by up to 0.03 eV (1.3%), a wider cell (where the site was the same) by 0.01 eV (0.4%), and more held layers by 0.01 eV (0.6%), where the percentages are of those energies' mean size. In rev-vdW-DF2 3.5% of the bulk crystal's phonon modes are imaginary, down to 125i cm⁻¹, so it may distort, though this slab didn't. By that functional's static energies this ending would take up more N wherever the film is stable, so a lone fragment here binds to a face that would probably be partly covered. Vibrations are taken on a rigid slab, so by the reduced mass the stretch of a bond to one of its N, other than H's, can be a quarter or more too low. The film is taken to be this form of the crystal, though it may grow in another, or be amorphous.", "method": "Plane-wave PAW DFT. rev-vdW-DF2 made the structures and vibrations, from starts that learned potentials proposed, and r²SCAN+rVV10, optB88-vdW and RPBE are single points on those structures. optB88-vdW is close kin to rev-vdW-DF2, so their agreement shows little, and RPBE has no dispersion, so it binds large fragments too weakly. A star marks what is adsorbed. Each fragment is alone in its cell on a clean face, where a film that grows is crowded and rough. Energies are electronic, with no zero-point energy unless they say so. The slab is Mo72N36, with its lowest 72 atoms held, in a cell of 1.08 nm² by 27.5 Å, with a dipole correction. Its k-mesh is 2×2 shifted for structures and 3×3 shifted for energies, which are extrapolated from a Gaussian smearing of 0.2 eV. Each energy had a search for lower electronic states. rev-vdW-DF2's also tested for a magnet, and the other methods have spin only where it found one. Free molecules and solids were relaxed in rev-vdW-DF2 too, in cells and meshes of their own, and each method has one cutoff for them and the slab. Atoms count as bonded within 1.22 times the sum of their covalent radii plus 0.1 Å, and hollows of different stacking aren't told apart. Wavenumbers are with the slab held still, so by the reduced mass the stretch of a bond to one of its atoms is too low, by up to about half where that atom is much the lighter.", "search": "The learned potential PET-MAD relaxed 112 starts, which were made by docking it at random sites. It then tried 64 changes to the lowest. Another learned potential relaxed 144 more starts. DFT relaxed 5 of the proposed structures.", "known_errors": ["Against 9 binding energies of H, O and small molecules on Ru, Rh and Ir, derived from measurements, the mean absolute error was 0.33 eV (29% of the mean size) in rev-vdW-DF2, 0.49 (43%) in r²SCAN+rVV10, 0.33 (29%) in optB88-vdW and 0.29 (25%) in RPBE. In rev-vdW-DF2, all of them were too strong. RPBE's error is mostly that of NH₃ and two alkanes, which it binds too weakly or not at all. In rev-vdW-DF2, 7 differences between them of over 0.2 eV (0.61 on average) were 25% off, and 100% had the right sign. So rev-vdW-DF2 missed our pass mark (0.2 eV and 25%, with differences under 50% off and 85% right in sign). Trends between faces are barely tested. No measured case had a halogen, a precursor or a large ligand, or was on Mo or a compound.", "In all 26 whole reactions that were checked against tabulated enthalpies (of metal halides, carbonyls and RuO₄), all four methods put the way from the gaseous precursor to the film too far uphill, by a mean 1.6 to 1.9 eV a molecule (47% to 57% of the mean size). Their spread doesn't show this error, and how it's shared among the steps is unknown.", "A random 75 early fragments were searched again, about three times as hard and from another seed. In rev-vdW-DF2 that found a state over 0.1 eV lower (3% of a mean formation energy) in 6 of them, by at most 0.8 eV. The larger ones among them had had about 50 to 65 starts on PET-MAD, where later ones have 112."], "first_starts_that_became_something_else_on_PET-MAD": {"Mo(NH3)* + I*": 15, "MoI* + NH3*": 6}, "formation_energy_eV": {"reaction": "Mo(solid) + HI(g) + NH3(g) → Mo(NH3)I* + 0.5 H2(g)", "rev-vdW-DF2": -1.85, "r²SCAN+rVV10": -2.07, "optB88-vdW": -1.95, "RPBE": -0.86, "range": "1.21 eV, 72% of their mean size (0.22 eV without RPBE)", "signs": "agree"}, "in_rev-vdW-DF2": {"bonded": "Mo to 5 Mo; I to 1 Mo", "bonds_to_the_slab_Å": {"Mo1–Mo(s)": [2.46, 2.54, 2.6, 2.84, 3.37], "I2–Mo(s)": [2.84]}, "own_bonds_Å": {"Mo1–I2": 2.9, "Mo1–N3": 2.25, "N3–H4": 1.02, "N3–H5": 1.02, "N3–H6": 1.02}, "bader_charge_e": -0.05, "bader_charges_e": {"Mo1": 0.35, "I2": -0.48, "N3": -1.07, "H4": 0.39, "H5": 0.39, "H6": 0.38}, "work_function_eV": {"clean": 4.15, "with_it": 3.38}, "d_band_centre_of_the_bonded_atoms_when_clean_eV": -0.33, "largest_move_of_a_slab_atom_Å": 0.12, "wavenumbers_cm-1": "35 45 48 82 97 115 127 139 183 371 531 575 1156 1582 1589 3328 3436 3440", "poses_and_their_eV_above_it_on_the_structures_mesh": [["Mo to 5 Mo; I to 1 Mo", 0.0], ["Mo to 5 Mo; I to 1 Mo", 0.03], ["Mo to 3 Mo and 1 N; I to 2 Mo", 0.06]], "structure_Å": "Mo1 0.00 0.00 1.29; I2 -1.81 -1.87 2.56; N3 0.58 0.73 3.35; H4 1.58 0.59 3.49; H5 0.41 1.74 3.39; H6 0.07 0.28 4.12; Mo(s) -0.14 -0.18 -2.07; Mo(s) 1.39 1.32 -0.25; Mo(s) -1.66 -1.69 -0.27; Mo(s) 1.33 -1.64 -0.23; Mo(s) -1.57 1.30 -0.22"}, "run_times": ["a search for a fragment's poses with the learned potential PET-MAD (114 atoms): 667 s on 16 vCPUs (AMD EPYC).", "relaxations with a learned potential, and not DFT (114 atoms): 20 s on one shared H100.", "rev-vdW-DF2 relaxation of a slab, 6 runs (108 to 114 atoms): 56 to 1,244 s each on 16 vCPUs (AMD EPYC, Intel Xeon).", "rev-vdW-DF2 single point on a slab, with a search for lower electronic states, 3 runs (108 to 114 atoms): 31 to 1,487 s each on 16 vCPUs (AMD EPYC, Intel Xeon).", "r²SCAN+rVV10 single point on a slab, with a search for lower electronic states, 2 runs (108 to 114 atoms): 227 to 1,460 s each on 16 vCPUs (AMD EPYC, Intel Xeon).", "optB88-vdW single point on a slab, with a search for lower electronic states, 2 runs (108 to 114 atoms): 95 to 437 s each on 16 vCPUs (Intel Xeon).", "RPBE single point on a slab, with a search for lower electronic states, 2 runs (108 to 114 atoms): 63 to 122 s each on 16 vCPUs (Intel Xeon).", "rev-vdW-DF2 force constants of an adsorbate by finite differences in the DFT code (114 atoms): 1,021 s on 16 vCPUs (AMD EPYC)."]}